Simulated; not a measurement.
{"material": "amorphous B₀.₅Si₀.₅O₀.₇N₀.₇ on GaN", "family": "amorphous insulators on GaN and silicon carbide", "design": {"channel": "GaN", "host": "Si", "guest": "B", "share": 0.5, "nitrogen": 0.5}, "what": "one periodic stack of amorphous B₀.₅Si₀.₅O₀.₇N₀.₇ and GaN(0001), with two interfaces", "formula": "Ga120B30H18N166O45Si30", "method": "Quenched from the melt with the learned potential PET-MAD, and partly relaxed in r²SCAN with the channel's inner planes held. The barriers use this stack's line-up, HSE06 edges for the channel, and dielectric-dependent PBE0 edges for the vibrating glass. The channel is two mirrored halves, whose backs are capped with hydrogen and face each other across a gap.", "check_against_measurements": {"summary": "Barriers for holes were compared with 18 photoemission values from three groups, mostly of simple oxides on GaN. A change of insulator within one group's values was 0.63 eV off, against 1.03 eV for predicting no change, but among the metal oxides alone it was hardly better than predicting no change. Barriers for electrons failed the same check (1.6 eV off, no better than no change), and oxynitrides, the interface's own dipole and the other properties are unchecked.", "properties": {"barrier for holes": {"bar": "missed, with an error in a change of 0.63 eV, where 0.5 was allowed and predicting no change gives 1.03", "least_change_taken_as_resolved": "0.65 eV"}}, "failed": {"barrier for electrons": "an error in a change of 1.63 eV, against a bar of 0.50 and 1.60 for predicting no change"}}, "known_limit": "Against 12 measured cases on GaN and SiC, ten of this method's conduction edges were within about 0.8 eV, as often high as low. MgO's was about 3 eV too low, and that of an oxide of Al and Ti 1.5 eV too high. So a change in the barrier for electrons between insulators was no better than predicting none.", "caveats": ["By our own rule, a cell is partly crystallised if its cations' strongest Bragg peak is over half a perfect crystal's. Glassy ones have 0.15 to 0.4 of it, and some lie between.", "The hybrid's gaps of these glasses can miss those of real films by about 2 eV either way. Silica's is 9.9 eV against a measured 8.9 (Afanas'ev and Stesmans, 2000), and MgO's barriers on GaN are 2.3 eV for holes and 0.1 for electrons, against a measured 1.2 and 2.8 (Supardan and colleagues, 2019)."], "against_photoemission": "This very pair wasn't compared. In the check's SiO₂ on GaN, the barrier for holes is within 0.1 eV of the median of 2 series of measurements (whose values span 1.2 eV). In the check's Si₃N₄ on GaN, the barrier for holes is 0.53 eV above one group's measured value. Nitrogen moves the valence edge, and this design may miss by another amount.", "quench_ps": 13.8, "partly_crystallised": false, "strongest_bragg_peak_of_the_cations": 0.162, "barriers_ev": {"electrons": 3.461, "holes": 0.099}, "r2scan_gap_at_one_k_point_ev": 1.162, "largest_force_left_ev_angstrom": 0.108, "structure_from_learned_potential": {"lattice_angstrom": [[9.567, 5.524, 0.0], [-9.567, 5.524, 0.0], [0.0, 0.0, 47.778]], "sites_fractional": [["Ga", 0.9945, 0.5218, 0.5923], ["Ga", 0.167, 0.8423, 0.5873], ["Ga", 0.0031, 0.0053, 0.5854], ["Ga", 0.1634, 0.3443, 0.5897], ["Ga", 0.3401, 0.6703, 0.5882], ["Ga", 0.3356, 0.1729, 0.5858], ["Ga", 0.4943, 0.4947, 0.5871], ["Ga", 0.6756, 0.8316, 0.5839], ["Ga", 0.5007, 0.0015, 0.5857], ["Ga", 0.6743, 0.345, 0.5879], ["Ga", 0.8312, 0.68, 0.5845], ["Ga", 0.8309, 0.1679, 0.5843], ["N", 0.1706, 0.6735, 0.5765], ["N", 0.3358, 0.0043, 0.5733], ["N", 0.1659, 0.1768, 0.5741], ["N", 0.3295, 0.4998, 0.5738], ["N", 0.5079, 0.8372, 0.5735], ["N", 0.5035, 0.3348, 0.5737], ["N", 0.6573, 0.6595, 0.5711], ["N", 0.837, 0.0055, 0.5729], ["N", 0.6678, 0.173, 0.5742], ["N", 0.8348, 0.5126, 0.573], ["N", 0.0003, 0.8397, 0.5722], ["N", 0.9941, 0.3439, 0.5769], ["Ga", 0.1668, 0.6669, 0.5342], ["Ga", 0.3332, 0.0003, 0.5326], ["Ga", 0.1669, 0.169, 0.533], ["Ga", 0.3329, 0.4997, 0.5332], ["Ga", 0.5003, 0.8331, 0.5326], ["Ga", 0.5011, 0.3341, 0.5329], ["Ga", 0.6651, 0.6647, 0.5314], ["Ga", 0.8341, 0.0006, 0.5317], ["Ga", 0.6663, 0.1679, 0.5326], ["Ga", 0.8341, 0.5012, 0.5328], ["Ga", 0.0003, 0.8338, 0.5319], ["Ga", 0.0005, 0.3364, 0.5339], ["N", 0.0, 0.5, 0.5195], ["N", 0.1667, 0.8333, 0.5195], ["N", 0.0, 0.0, 0.5195], ["N", 0.1667, 0.3333, 0.5195], ["N", 0.3333, 0.6667, 0.5195], ["N", 0.3333, 0.1667, 0.5195], ["N", 0.5, 0.5, 0.5195], ["N", 0.6667, 0.8333, 0.5195], ["N", 0.5, 0.0, 0.5195], ["N", 0.6667, 0.3333, 0.5195], ["N", 0.8333, 0.6667, 0.5195], ["N", 0.8333, 0.1667, 0.5195], ["Ga", 0.0, 0.5, 0.4785], ["Ga", 0.1667, 0.8333, 0.4785], ["Ga", 0.0, 0.0, 0.4785], ["Ga", 0.1667, 0.3333, 0.4785], ["Ga", 0.3333, 0.6667, 0.4785], ["Ga", 0.3333, 0.1667, 0.4785], ["Ga", 0.5, 0.5, 0.4785], ["Ga", 0.6667, 0.8333, 0.4785], ["Ga", 0.5, 0.0, 0.4785], ["Ga", 0.6667, 0.3333, 0.4785], ["Ga", 0.8333, 0.6667, 0.4785], ["Ga", 0.8333, 0.1667, 0.4785], ["N", 0.1667, 0.6667, 0.4651], ["N", 0.3333, 1.0, 0.4651], ["N", 0.1667, 0.1667, 0.4651], ["N", 0.3333, 0.5, 0.4651], ["N", 0.5, 0.8333, 0.4651], ["N", 0.5, 0.3333, 0.4651], ["N", 0.6667, 0.6667, 0.4651], ["N", 0.8333, 1.0, 0.4651], ["N", 0.6667, 0.1667, 0.4651], ["N", 0.8333, 0.5, 0.4651], ["N", 0.0, 0.8333, 0.4651], ["N", 1.0, 0.3333, 0.4651], ["Ga", 0.1667, 0.6667, 0.4242], ["Ga", 0.3333, 1.0, 0.4242], ["Ga", 0.1667, 0.1667, 0.4242], ["Ga", 0.3333, 0.5, 0.4242], ["Ga", 0.5, 0.8333, 0.4242], ["Ga", 0.5, 0.3333, 0.4242], ["Ga", 0.6667, 0.6667, 0.4242], ["Ga", 0.8333, 1.0, 0.4242], ["Ga", 0.6667, 0.1667, 0.4242], ["Ga", 0.8333, 0.5, 0.4242], ["Ga", 0.0, 0.8333, 0.4242], ["Ga", 1.0, 0.3333, 0.4242], ["N", 0.0, 0.5, 0.4108], ["N", 0.1667, 0.8333, 0.4108], ["N", 0.0, 0.0, 0.4108], ["N", 0.1667, 0.3333, 0.4108], ["N", 0.3333, 0.6667, 0.4108], ["N", 0.3333, 0.1667, 0.4108], ["N", 0.5, 0.5, 0.4108], ["N", 0.6667, 0.8333, 0.4108], ["N", 0.5, 0.0, 0.4108], ["N", 0.6667, 0.3333, 0.4108], ["N", 0.8333, 0.6667, 0.4108], ["N", 0.8333, 0.1667, 0.4108], ["Ga", 0.0, 0.5, 0.3698], ["Ga", 0.1667, 0.8333, 0.3698], ["Ga", 0.0, 0.0, 0.3698], ["Ga", 0.1667, 0.3333, 0.3698], ["Ga", 0.3333, 0.6667, 0.3698], ["Ga", 0.3333, 0.1667, 0.3698], ["Ga", 0.5, 0.5, 0.3698], ["Ga", 0.6667, 0.8333, 0.3698], ["Ga", 0.5, 0.0, 0.3698], ["Ga", 0.6667, 0.3333, 0.3698], ["Ga", 0.8333, 0.6667, 0.3698], ["Ga", 0.8333, 0.1667, 0.3698], ["N", 0.1667, 0.6667, 0.3564], ["N", 0.3333, 1.0, 0.3564], ["N", 0.1667, 0.1667, 0.3564], ["N", 0.3333, 0.5, 0.3564], ["N", 0.5, 0.8333, 0.3564], ["N", 0.5, 0.3333, 0.3564], ["N", 0.6667, 0.6667, 0.3564], ["N", 0.8333, 1.0, 0.3564], ["N", 0.6667, 0.1667, 0.3564], ["N", 0.8333, 0.5, 0.3564], ["N", 0.0, 0.8333, 0.3564], ["N", 1.0, 0.3333, 0.3564], ["H", 0.3333, 1.0, 0.3351], ["H", 0.1667, 0.1667, 0.3351], ["H", 0.3333, 0.5, 0.3351], ["H", 0.5, 0.8333, 0.3351], ["H", 0.6667, 0.6667, 0.3351], ["H", 0.6667, 0.1667, 0.3351], ["H", 0.8333, 0.5, 0.3351], ["H", 0.0, 0.8333, 0.3351], ["H", 1.0, 0.3333, 0.3351], ["Ga", 0.9952, 0.4903, 0.999], ["Ga", 0.172, 0.8223, 0.0023], ["Ga", 0.9975, 0.9913, 0.0072], ["Ga", 0.165, 0.3242, 0.0011], ["Ga", 0.3248, 0.6495, 0.0011], ["Ga", 0.3263, 0.1427, 0.9996], ["Ga", 0.506, 0.4845, 0.0012], ["Ga", 0.6701, 0.8179, 0.9988], ["Ga", 0.5144, 0.9879, 0.9956], ["Ga", 0.6681, 0.3202, 0.0022], ["Ga", 0.835, 0.658, 0.0041], ["Ga", 0.8312, 0.1575, 0.9965], ["N", 0.162, 0.6532, 0.015], ["N", 0.3442, 0.9875, 0.0125], ["N", 0.1667, 0.1591, 0.0133], ["N", 0.337, 0.4862, 0.0131], ["N", 0.4994, 0.8162, 0.011], ["N", 0.4935, 0.3114, 0.0133], ["N", 0.6656, 0.6535, 0.0147], ["N", 0.8302, 0.9911, 0.0132], ["N", 0.6676, 0.151, 0.0137], ["N", 0.8307, 0.4911, 0.0156], ["N", 0.0038, 0.8284, 0.0151], ["N", 0.998, 0.3236, 0.0116], ["Ga", 0.1656, 0.6643, 0.055], ["Ga", 0.3365, 0.9989, 0.0538], ["Ga", 0.1686, 0.1676, 0.0553], ["Ga", 0.3345, 0.4988, 0.0545], ["Ga", 0.4998, 0.832, 0.0532], ["Ga", 0.4995, 0.3303, 0.0544], ["Ga", 0.666, 0.6655, 0.0551], ["Ga", 0.8309, 0.9997, 0.0546], ["Ga", 0.6663, 0.1633, 0.054], ["Ga", 0.8332, 0.4984, 0.0554], ["Ga", 0.0007, 0.8318, 0.0561], ["Ga", 0.9985, 0.3321, 0.0536], ["N", 0.0, 0.5, 0.0678], ["N", 0.1667, 0.8333, 0.0678], ["N", 0.0, 0.0, 0.0678], ["N", 0.1667, 0.3333, 0.0678], ["N", 0.3333, 0.6667, 0.0678], ["N", 0.3333, 0.1667, 0.0678], ["N", 0.5, 0.5, 0.0678], ["N", 0.6667, 0.8333, 0.0678], ["N", 0.5, 0.0, 0.0678], ["N", 0.6667, 0.3333, 0.0678], ["N", 0.8333, 0.6667, 0.0678], ["N", 0.8333, 0.1667, 0.0678], ["Ga", 0.0, 0.5, 0.1087], ["Ga", 0.1667, 0.8333, 0.1087], ["Ga", 0.0, 0.0, 0.1087], ["Ga", 0.1667, 0.3333, 0.1087], ["Ga", 0.3333, 0.6667, 0.1087], ["Ga", 0.3333, 0.1667, 0.1087], ["Ga", 0.5, 0.5, 0.1087], ["Ga", 0.6667, 0.8333, 0.1087], ["Ga", 0.5, 0.0, 0.1087], ["Ga", 0.6667, 0.3333, 0.1087], ["Ga", 0.8333, 0.6667, 0.1087], ["Ga", 0.8333, 0.1667, 0.1087], ["N", 0.1667, 0.6667, 0.1221], ["N", 0.3333, 1.0, 0.1221], ["N", 0.1667, 0.1667, 0.1221], ["N", 0.3333, 0.5, 0.1221], ["N", 0.5, 0.8333, 0.1221], ["N", 0.5, 0.3333, 0.1221], ["N", 0.6667, 0.6667, 0.1221], ["N", 0.8333, 1.0, 0.1221], ["N", 0.6667, 0.1667, 0.1221], ["N", 0.8333, 0.5, 0.1221], ["N", 0.0, 0.8333, 0.1221], ["N", 1.0, 0.3333, 0.1221], ["Ga", 0.1667, 0.6667, 0.1631], ["Ga", 0.3333, 1.0, 0.1631], ["Ga", 0.1667, 0.1667, 0.1631], ["Ga", 0.3333, 0.5, 0.1631], ["Ga", 0.5, 0.8333, 0.1631], ["Ga", 0.5, 0.3333, 0.1631], ["Ga", 0.6667, 0.6667, 0.1631], ["Ga", 0.8333, 1.0, 0.1631], ["Ga", 0.6667, 0.1667, 0.1631], ["Ga", 0.8333, 0.5, 0.1631], ["Ga", 0.0, 0.8333, 0.1631], ["Ga", 1.0, 0.3333, 0.1631], ["N", 0.0, 0.5, 0.1765], ["N", 0.1667, 0.8333, 0.1765], ["N", 0.0, 0.0, 0.1765], ["N", 0.1667, 0.3333, 0.1765], ["N", 0.3333, 0.6667, 0.1765], ["N", 0.3333, 0.1667, 0.1765], ["N", 0.5, 0.5, 0.1765], ["N", 0.6667, 0.8333, 0.1765], ["N", 0.5, 0.0, 0.1765], ["N", 0.6667, 0.3333, 0.1765], ["N", 0.8333, 0.6667, 0.1765], ["N", 0.8333, 0.1667, 0.1765], ["Ga", 0.0, 0.5, 0.2174], ["Ga", 0.1667, 0.8333, 0.2174], ["Ga", 0.0, 0.0, 0.2174], ["Ga", 0.1667, 0.3333, 0.2174], ["Ga", 0.3333, 0.6667, 0.2174], ["Ga", 0.3333, 0.1667, 0.2174], ["Ga", 0.5, 0.5, 0.2174], ["Ga", 0.6667, 0.8333, 0.2174], ["Ga", 0.5, 0.0, 0.2174], ["Ga", 0.6667, 0.3333, 0.2174], ["Ga", 0.8333, 0.6667, 0.2174], ["Ga", 0.8333, 0.1667, 0.2174], ["N", 0.1667, 0.6667, 0.2308], ["N", 0.3333, 1.0, 0.2308], ["N", 0.1667, 0.1667, 0.2308], ["N", 0.3333, 0.5, 0.2308], ["N", 0.5, 0.8333, 0.2308], ["N", 0.5, 0.3333, 0.2308], ["N", 0.6667, 0.6667, 0.2308], ["N", 0.8333, 1.0, 0.2308], ["N", 0.6667, 0.1667, 0.2308], ["N", 0.8333, 0.5, 0.2308], ["N", 0.0, 0.8333, 0.2308], ["N", 1.0, 0.3333, 0.2308], ["H", 0.3333, 1.0, 0.2522], ["H", 0.1667, 0.1667, 0.2522], ["H", 0.3333, 0.5, 0.2522], ["H", 0.5, 0.8333, 0.2522], ["H", 0.6667, 0.6667, 0.2522], ["H", 0.6667, 0.1667, 0.2522], ["H", 0.8333, 0.5, 0.2522], ["H", 0.0, 0.8333, 0.2522], ["H", 1.0, 0.3333, 0.2522], ["Si", 0.0055, 0.6668, 0.9508], ["O", 0.5666, 0.9722, 0.9587], ["O", 0.3759, 0.9366, 0.6905], ["B", 0.7944, 0.6937, 0.8594], ["B", 0.4197, 0.5879, 0.9144], ["O", 0.5124, 0.0, 0.6237], ["B", 0.8093, 0.411, 0.9506], ["B", 0.5888, 0.9165, 0.8493], ["N", 0.3491, 0.3956, 0.7884], ["B", 0.9136, 0.0293, 0.7991], ["O", 0.2314, 0.0021, 0.7225], ["Si", 0.2755, 0.9939, 0.8688], ["N", 0.9549, 0.1023, 0.7239], ["N", 0.9535, 0.1977, 0.6668], ["B", 0.2173, 0.2496, 0.9355], ["Si", 0.4144, 0.5386, 0.7639], ["N", 0.5729, 0.9325, 0.7637], ["N", 0.9557, 0.0374, 0.7697], ["B", 0.3314, 0.7054, 0.6474], ["O", 0.5916, 0.1128, 0.8014], ["O", 0.7957, 0.8022, 0.6137], ["O", 0.1915, 0.3312, 0.9571], ["N", 0.2547, 0.5387, 0.8276], ["B", 0.3893, 0.215, 0.9085], ["N", 0.0337, 0.5293, 0.852], ["Si", 0.4258, 0.0287, 0.8134], ["N", 0.4295, 0.6216, 0.8888], ["N", 0.3202, 0.5004, 0.7351], ["B", 0.6532, 0.272, 0.9152], ["Si", 0.99, 0.938, 0.85], ["Si", 0.8625, 0.4814, 0.8504], ["N", 0.949, 0.5039, 0.9615], ["N", 0.0333, 0.4892, 0.6702], ["N", 0.338, 0.1294, 0.8043], ["B", 0.1177, 0.0501, 0.9041], ["B", 0.4638, 0.3258, 0.6863], ["O", 0.5204, 0.2318, 0.9054], ["Si", 0.4677, 0.8575, 0.69], ["Si", 0.3314, 0.4305, 0.8233], ["N", 0.0875, 0.7652, 0.6855], ["O", 0.8916, 0.5305, 0.7053], ["Si", 0.3742, 0.7089, 0.8158], ["Si", 0.0874, 0.37, 0.6585], ["Si", 0.9039, 0.9371, 0.7379], ["B", 0.8829, 0.6065, 0.7973], ["B", 0.6416, 0.509, 0.7779], ["O", 0.8872, 0.7774, 0.8392], ["O", 0.1999, 0.8421, 0.8858], ["N", 0.7834, 0.6204, 0.7796], ["N", 0.4653, 0.4593, 0.686], ["N", 0.3779, 0.8578, 0.8015], ["N", 0.958, 0.6053, 0.6275], ["N", 0.4002, 0.6807, 0.6256], ["Si", 0.0034, 0.2361, 0.7014], ["O", 0.4826, 0.5298, 0.8393], ["O", 0.378, 0.213, 0.7016], ["Si", 0.7947, 0.8555, 0.8998], ["N", 0.1588, 0.9813, 0.8451], ["B", 0.5584, 0.259, 0.7448], ["Si", 0.7053, 0.0532, 0.9382], ["N", 0.6845, 0.2949, 0.7402], ["B", 0.6446, 0.3008, 0.6495], ["Si", 0.1814, 0.0453, 0.6363], ["B", 0.4494, 0.4278, 0.944], ["O", 0.0211, 0.6665, 0.7886], ["O", 0.6063, 0.9533, 0.6716], ["O", 0.3141, 0.1791, 0.6238], ["B", 0.334, 0.1396, 0.7256], ["N", 0.3611, 0.3003, 0.9281], ["B", 0.0213, 0.6053, 0.7637], ["N", 0.5766, 0.5532, 0.7565], ["N", 0.1493, 0.8102, 0.9633], ["O", 0.3676, 0.7052, 0.6756], ["O", 0.7778, 0.0553, 0.6277], ["Si", 0.2257, 0.9325, 0.6908], ["B", 0.72, 0.1805, 0.8585], ["Si", 0.8219, 0.5854, 0.9066], ["O", 0.5405, 0.4507, 0.9641], ["O", 0.1189, 0.9268, 0.9241], ["N", 0.4213, 0.6823, 0.7826], ["O", 0.1062, 0.1427, 0.9232], ["O", 0.1417, 0.9014, 0.6216], ["N", 0.6676, 0.0416, 0.8578], ["Si", 0.6391, 0.0531, 0.6449], ["N", 0.5039, 0.7803, 0.8413], ["B", 0.1769, 0.9412, 0.9519], ["B", 0.4541, 0.8287, 0.779], ["N", 0.8352, 0.1832, 0.7624], ["Si", 0.9071, 0.0566, 0.6476], ["Si", 0.7423, 0.6933, 0.7506], ["N", 0.403, 0.5346, 0.9407], ["B", 0.8121, 0.5337, 0.6353], ["O", 0.0363, 0.0657, 0.6273], ["N", 0.0098, 0.0455, 0.8208], ["O", 0.7841, 0.0186, 0.8047], ["Si", 0.3293, 0.4584, 0.7035], ["Si", 0.0697, 0.652, 0.6565], ["B", 0.9237, 0.1271, 0.7535], ["O", 0.6876, 0.1677, 0.9186], ["O", 0.1971, 0.0299, 0.6693], ["N", 0.7774, 0.7131, 0.9201], ["N", 0.7244, 0.837, 0.7437], ["N", 0.9002, 0.7782, 0.7291], ["O", 0.5259, 0.8279, 0.7185], ["O", 0.8649, 0.6872, 0.9644], ["O", 0.7113, 0.3047, 0.9663], ["O", 0.2474, 0.2742, 0.8364], ["O", 0.2287, 0.5589, 0.9679], ["B", 0.7821, 0.7333, 0.9497], ["Si", 0.6959, 0.0683, 0.7841], ["O", 0.5792, 0.3816, 0.7908], ["N", 0.7059, 0.7499, 0.8703], ["Si", 0.7618, 0.7606, 0.6469], ["N", 0.9739, 0.9585, 0.886], ["N", 0.7659, 0.3121, 0.8578], ["O", 0.8304, 0.5199, 0.8193], ["O", 0.1428, 0.3887, 0.6272], ["O", 0.7245, 0.7973, 0.9635], ["N", 0.0004, 0.6747, 0.9153], ["B", 0.1364, 0.5258, 0.8409], ["N", 0.1743, 0.3557, 0.6879], ["Si", 0.194, 0.1151, 0.8234], ["Si", 0.4125, 0.2778, 0.7837], ["O", 0.2217, 0.7247, 0.6413], ["O", 0.7354, 0.949, 0.9157], ["B", 0.1058, 0.8098, 0.9066], ["O", 0.4057, 0.0178, 0.8482], ["O", 0.6003, 0.7206, 0.6538], ["N", 0.9324, 0.3355, 0.7131], ["O", 0.6768, 0.2017, 0.6576], ["O", 0.0845, 0.6864, 0.7405], ["O", 0.9448, 0.4627, 0.7624], ["O", 0.2404, 0.0674, 0.9642], ["N", 0.7576, 0.4224, 0.9224], ["N", 0.496, 0.5137, 0.6261], ["N", 0.7544, 0.6048, 0.6531], ["B", 0.2701, 0.4811, 0.9546], ["B", 0.6108, 0.8662, 0.7415], ["Si", 0.571, 0.4914, 0.6555], ["Si", 0.5326, 0.6634, 0.8612], ["Si", 0.9882, 0.6946, 0.7153], ["O", 0.8401, 0.1296, 0.959], ["N", 0.2723, 0.111, 0.8924], ["O", 0.8549, 0.9085, 0.6638], ["N", 0.4188, 0.2157, 0.7502], ["B", 0.9527, 0.4514, 0.696], ["N", 0.5539, 0.3327, 0.6643], ["B", 0.4952, 0.637, 0.6342], ["N", 0.7186, 0.391, 0.6258], ["N", 0.8039, 0.5782, 0.871], ["Si", 0.8461, 0.323, 0.7439]]}, "structure_after_r2scan": {"lattice_angstrom": [[9.567, 5.524, 0.0], [-9.567, 5.524, 0.0], [0.0, 0.0, 47.778]], "sites_fractional": [["Ga", 0.9946, 0.5257, 0.5921], ["Ga", 0.1653, 0.8474, 0.5883], ["Ga", 0.001, 0.0071, 0.5861], ["Ga", 0.1617, 0.3482, 0.5897], ["Ga", 0.3383, 0.6737, 0.5883], ["Ga", 0.3347, 0.177, 0.5861], ["Ga", 0.4943, 0.4995, 0.5878], ["Ga", 0.6762, 0.8355, 0.5844], ["Ga", 0.5001, 0.005, 0.5857], ["Ga", 0.6756, 0.3497, 0.5881], ["Ga", 0.8348, 0.6819, 0.5853], ["Ga", 0.8291, 0.1695, 0.585], ["N", 0.1701, 0.6787, 0.5765], ["N", 0.3345, 0.0076, 0.5736], ["N", 0.1643, 0.1791, 0.5741], ["N", 0.3291, 0.5035, 0.5738], ["N", 0.5081, 0.8407, 0.5736], ["N", 0.5034, 0.3391, 0.574], ["N", 0.6604, 0.663, 0.5718], ["N", 0.8369, 0.0091, 0.5726], ["N", 0.6673, 0.1764, 0.5742], ["N", 0.8355, 0.5144, 0.5725], ["N", 0.9994, 0.8426, 0.5721], ["N", 0.9922, 0.3452, 0.5764], ["Ga", 0.1665, 0.6677, 0.5344], ["Ga", 0.3328, 0.0006, 0.533], ["Ga", 0.1664, 0.1691, 0.5333], ["Ga", 0.3327, 0.5, 0.5334], ["Ga", 0.5007, 0.8336, 0.5328], ["Ga", 0.5011, 0.3347, 0.5332], ["Ga", 0.6655, 0.6648, 0.532], ["Ga", 0.8344, 0.0012, 0.5319], ["Ga", 0.6666, 0.1685, 0.5329], ["Ga", 0.8342, 0.5015, 0.5327], ["Ga", 0.9999, 0.834, 0.5321], ["Ga", 0.9999, 0.3362, 0.5341], ["N", 0.0, 0.5, 0.5195], ["N", 0.1667, 0.8333, 0.5195], ["N", 0.0, 0.0, 0.5195], ["N", 0.1667, 0.3333, 0.5195], ["N", 0.3333, 0.6667, 0.5195], ["N", 0.3333, 0.1667, 0.5195], ["N", 0.5, 0.5, 0.5195], ["N", 0.6667, 0.8333, 0.5195], ["N", 0.5, 0.0, 0.5195], ["N", 0.6667, 0.3333, 0.5195], ["N", 0.8333, 0.6667, 0.5195], ["N", 0.8333, 0.1667, 0.5195], ["Ga", 0.0, 0.5, 0.4785], ["Ga", 0.1667, 0.8333, 0.4785], ["Ga", 0.0, 0.0, 0.4785], ["Ga", 0.1667, 0.3333, 0.4785], ["Ga", 0.3333, 0.6667, 0.4785], ["Ga", 0.3333, 0.1667, 0.4785], ["Ga", 0.5, 0.5, 0.4785], ["Ga", 0.6667, 0.8333, 0.4785], ["Ga", 0.5, 0.0, 0.4785], ["Ga", 0.6667, 0.3333, 0.4785], ["Ga", 0.8333, 0.6667, 0.4785], ["Ga", 0.8333, 0.1667, 0.4785], ["N", 0.1667, 0.6667, 0.4651], ["N", 0.3333, 1.0, 0.4651], ["N", 0.1667, 0.1667, 0.4651], ["N", 0.3333, 0.5, 0.4651], ["N", 0.5, 0.8333, 0.4651], ["N", 0.5, 0.3333, 0.4651], ["N", 0.6667, 0.6667, 0.4651], ["N", 0.8333, 1.0, 0.4651], ["N", 0.6667, 0.1667, 0.4651], ["N", 0.8333, 0.5, 0.4651], ["N", 0.0, 0.8333, 0.4651], ["N", 1.0, 0.3333, 0.4651], ["Ga", 0.1667, 0.6667, 0.4242], ["Ga", 0.3333, 1.0, 0.4242], ["Ga", 0.1667, 0.1667, 0.4242], ["Ga", 0.3333, 0.5, 0.4242], ["Ga", 0.5, 0.8333, 0.4242], ["Ga", 0.5, 0.3333, 0.4242], ["Ga", 0.6667, 0.6667, 0.4242], ["Ga", 0.8333, 1.0, 0.4242], ["Ga", 0.6667, 0.1667, 0.4242], ["Ga", 0.8333, 0.5, 0.4242], ["Ga", 0.0, 0.8333, 0.4242], ["Ga", 1.0, 0.3333, 0.4242], ["N", 0.0, 0.5, 0.4108], ["N", 0.1667, 0.8333, 0.4108], ["N", 0.0, 0.0, 0.4108], ["N", 0.1667, 0.3333, 0.4108], ["N", 0.3333, 0.6667, 0.4108], ["N", 0.3333, 0.1667, 0.4108], ["N", 0.5, 0.5, 0.4108], ["N", 0.6667, 0.8333, 0.4108], ["N", 0.5, 0.0, 0.4108], ["N", 0.6667, 0.3333, 0.4108], ["N", 0.8333, 0.6667, 0.4108], ["N", 0.8333, 0.1667, 0.4108], ["Ga", 0.0, 0.5, 0.3698], ["Ga", 0.1667, 0.8333, 0.3698], ["Ga", 0.0, 0.0, 0.3698], ["Ga", 0.1667, 0.3333, 0.3698], ["Ga", 0.3333, 0.6667, 0.3698], ["Ga", 0.3333, 0.1667, 0.3698], ["Ga", 0.5, 0.5, 0.3698], ["Ga", 0.6667, 0.8333, 0.3698], ["Ga", 0.5, 0.0, 0.3698], ["Ga", 0.6667, 0.3333, 0.3698], ["Ga", 0.8333, 0.6667, 0.3698], ["Ga", 0.8333, 0.1667, 0.3698], ["N", 0.1667, 0.6667, 0.3564], ["N", 0.3333, 1.0, 0.3564], ["N", 0.1667, 0.1667, 0.3564], ["N", 0.3333, 0.5, 0.3564], ["N", 0.5, 0.8333, 0.3564], ["N", 0.5, 0.3333, 0.3564], ["N", 0.6667, 0.6667, 0.3564], ["N", 0.8333, 1.0, 0.3564], ["N", 0.6667, 0.1667, 0.3564], ["N", 0.8333, 0.5, 0.3564], ["N", 0.0, 0.8333, 0.3564], ["N", 1.0, 0.3333, 0.3564], ["H", 0.3333, 1.0, 0.3351], ["H", 0.1667, 0.1667, 0.3351], ["H", 0.3333, 0.5, 0.3351], ["H", 0.5, 0.8333, 0.3351], ["H", 0.6667, 0.6667, 0.3351], ["H", 0.6667, 0.1667, 0.3351], ["H", 0.8333, 0.5, 0.3351], ["H", 0.0, 0.8333, 0.3351], ["H", 1.0, 0.3333, 0.3351], ["Ga", 0.9967, 0.4945, 0.9977], ["Ga", 0.1721, 0.825, 0.0027], ["Ga", 0.999, 0.9943, 0.0058], ["Ga", 0.1657, 0.3277, 0.0004], ["Ga", 0.3248, 0.654, 0.001], ["Ga", 0.3266, 0.1455, 0.9995], ["Ga", 0.5055, 0.4882, 0.0006], ["Ga", 0.6727, 0.8232, 0.9985], ["Ga", 0.5147, 0.993, 0.9954], ["Ga", 0.6691, 0.3253, 0.0015], ["Ga", 0.8357, 0.6614, 0.0028], ["Ga", 0.8321, 0.1615, 0.9965], ["N", 0.1619, 0.6552, 0.0153], ["N", 0.3449, 0.9906, 0.013], ["N", 0.167, 0.1631, 0.0134], ["N", 0.337, 0.49, 0.013], ["N", 0.501, 0.8204, 0.0108], ["N", 0.4942, 0.3156, 0.0131], ["N", 0.6665, 0.6569, 0.0142], ["N", 0.8323, 0.996, 0.0133], ["N", 0.6689, 0.1566, 0.0135], ["N", 0.8322, 0.4953, 0.0152], ["N", 0.0033, 0.8311, 0.0151], ["N", 0.9992, 0.3278, 0.0115], ["Ga", 0.1652, 0.6643, 0.055], ["Ga", 0.3367, 0.9994, 0.0538], ["Ga", 0.1682, 0.1679, 0.0549], ["Ga", 0.3343, 0.499, 0.0542], ["Ga", 0.5, 0.8326, 0.0529], ["Ga", 0.4995, 0.3307, 0.054], ["Ga", 0.6664, 0.6658, 0.0546], ["Ga", 0.8316, 0.0004, 0.0543], ["Ga", 0.6664, 0.1643, 0.0537], ["Ga", 0.8335, 0.4992, 0.0549], ["Ga", 0.0003, 0.8323, 0.0557], ["Ga", 0.9987, 0.3329, 0.0532], ["N", 0.0, 0.5, 0.0678], ["N", 0.1667, 0.8333, 0.0678], ["N", 0.0, 0.0, 0.0678], ["N", 0.1667, 0.3333, 0.0678], ["N", 0.3333, 0.6667, 0.0678], ["N", 0.3333, 0.1667, 0.0678], ["N", 0.5, 0.5, 0.0678], ["N", 0.6667, 0.8333, 0.0678], ["N", 0.5, 0.0, 0.0678], ["N", 0.6667, 0.3333, 0.0678], ["N", 0.8333, 0.6667, 0.0678], ["N", 0.8333, 0.1667, 0.0678], ["Ga", 0.0, 0.5, 0.1087], ["Ga", 0.1667, 0.8333, 0.1087], ["Ga", 0.0, 0.0, 0.1087], ["Ga", 0.1667, 0.3333, 0.1087], ["Ga", 0.3333, 0.6667, 0.1087], ["Ga", 0.3333, 0.1667, 0.1087], ["Ga", 0.5, 0.5, 0.1087], ["Ga", 0.6667, 0.8333, 0.1087], ["Ga", 0.5, 0.0, 0.1087], ["Ga", 0.6667, 0.3333, 0.1087], ["Ga", 0.8333, 0.6667, 0.1087], ["Ga", 0.8333, 0.1667, 0.1087], ["N", 0.1667, 0.6667, 0.1221], ["N", 0.3333, 1.0, 0.1221], ["N", 0.1667, 0.1667, 0.1221], ["N", 0.3333, 0.5, 0.1221], ["N", 0.5, 0.8333, 0.1221], ["N", 0.5, 0.3333, 0.1221], ["N", 0.6667, 0.6667, 0.1221], ["N", 0.8333, 1.0, 0.1221], ["N", 0.6667, 0.1667, 0.1221], ["N", 0.8333, 0.5, 0.1221], ["N", 0.0, 0.8333, 0.1221], ["N", 1.0, 0.3333, 0.1221], ["Ga", 0.1667, 0.6667, 0.1631], ["Ga", 0.3333, 1.0, 0.1631], ["Ga", 0.1667, 0.1667, 0.1631], ["Ga", 0.3333, 0.5, 0.1631], ["Ga", 0.5, 0.8333, 0.1631], ["Ga", 0.5, 0.3333, 0.1631], ["Ga", 0.6667, 0.6667, 0.1631], ["Ga", 0.8333, 1.0, 0.1631], ["Ga", 0.6667, 0.1667, 0.1631], ["Ga", 0.8333, 0.5, 0.1631], ["Ga", 0.0, 0.8333, 0.1631], ["Ga", 1.0, 0.3333, 0.1631], ["N", 0.0, 0.5, 0.1765], ["N", 0.1667, 0.8333, 0.1765], ["N", 0.0, 0.0, 0.1765], ["N", 0.1667, 0.3333, 0.1765], ["N", 0.3333, 0.6667, 0.1765], ["N", 0.3333, 0.1667, 0.1765], ["N", 0.5, 0.5, 0.1765], ["N", 0.6667, 0.8333, 0.1765], ["N", 0.5, 0.0, 0.1765], ["N", 0.6667, 0.3333, 0.1765], ["N", 0.8333, 0.6667, 0.1765], ["N", 0.8333, 0.1667, 0.1765], ["Ga", 0.0, 0.5, 0.2174], ["Ga", 0.1667, 0.8333, 0.2174], ["Ga", 0.0, 0.0, 0.2174], ["Ga", 0.1667, 0.3333, 0.2174], ["Ga", 0.3333, 0.6667, 0.2174], ["Ga", 0.3333, 0.1667, 0.2174], ["Ga", 0.5, 0.5, 0.2174], ["Ga", 0.6667, 0.8333, 0.2174], ["Ga", 0.5, 0.0, 0.2174], ["Ga", 0.6667, 0.3333, 0.2174], ["Ga", 0.8333, 0.6667, 0.2174], ["Ga", 0.8333, 0.1667, 0.2174], ["N", 0.1667, 0.6667, 0.2308], ["N", 0.3333, 1.0, 0.2308], ["N", 0.1667, 0.1667, 0.2308], ["N", 0.3333, 0.5, 0.2308], ["N", 0.5, 0.8333, 0.2308], ["N", 0.5, 0.3333, 0.2308], ["N", 0.6667, 0.6667, 0.2308], ["N", 0.8333, 1.0, 0.2308], ["N", 0.6667, 0.1667, 0.2308], ["N", 0.8333, 0.5, 0.2308], ["N", 0.0, 0.8333, 0.2308], ["N", 1.0, 0.3333, 0.2308], ["H", 0.3333, 1.0, 0.2522], ["H", 0.1667, 0.1667, 0.2522], ["H", 0.3333, 0.5, 0.2522], ["H", 0.5, 0.8333, 0.2522], ["H", 0.6667, 0.6667, 0.2522], ["H", 0.6667, 0.1667, 0.2522], ["H", 0.8333, 0.5, 0.2522], ["H", 0.0, 0.8333, 0.2522], ["H", 1.0, 0.3333, 0.2522], ["Si", 0.011, 0.6736, 0.9498], ["O", 0.5678, 0.9844, 0.9586], ["O", 0.3747, 0.9598, 0.6892], ["B", 0.7942, 0.7147, 0.8586], ["B", 0.4191, 0.6093, 0.9141], ["O", 0.5093, 0.0139, 0.6236], ["B", 0.8052, 0.422, 0.9494], ["B", 0.5906, 0.9413, 0.8483], ["N", 0.3513, 0.4211, 0.7884], ["B", 0.9115, 0.0533, 0.7981], ["O", 0.2279, 0.0216, 0.7224], ["Si", 0.2707, 0.0099, 0.8667], ["N", 0.9557, 0.1278, 0.723], ["N", 0.9508, 0.2186, 0.6661], ["B", 0.2156, 0.2618, 0.9345], ["Si", 0.4126, 0.5613, 0.7634], ["N", 0.5755, 0.9575, 0.7632], ["N", 0.9495, 0.0578, 0.7686], ["B", 0.3292, 0.7259, 0.6467], ["O", 0.5923, 0.1389, 0.8005], ["O", 0.7932, 0.82, 0.6143], ["O", 0.1925, 0.3398, 0.9572], ["N", 0.2557, 0.5635, 0.8267], ["B", 0.3851, 0.2294, 0.9066], ["N", 0.0309, 0.546, 0.851], ["Si", 0.4269, 0.0542, 0.8125], ["N", 0.4312, 0.6511, 0.8891], ["N", 0.3145, 0.517, 0.7348], ["B", 0.6499, 0.2873, 0.9139], ["Si", 0.9885, 0.9588, 0.8474], ["Si", 0.8612, 0.5018, 0.8488], ["N", 0.9469, 0.5083, 0.9605], ["N", 0.0308, 0.5111, 0.6687], ["N", 0.3402, 0.1552, 0.8036], ["B", 0.1161, 0.0878, 0.8981], ["B", 0.4666, 0.3412, 0.6864], ["O", 0.5158, 0.2445, 0.9039], ["Si", 0.4634, 0.8774, 0.6899], ["Si", 0.3311, 0.4538, 0.8232], ["N", 0.0873, 0.7873, 0.6845], ["O", 0.8906, 0.5543, 0.7038], ["Si", 0.3763, 0.7336, 0.8148], ["Si", 0.0847, 0.391, 0.6575], ["Si", 0.9024, 0.9604, 0.7368], ["B", 0.883, 0.6321, 0.7962], ["B", 0.6418, 0.535, 0.7772], ["O", 0.8819, 0.7985, 0.8378], ["O", 0.2002, 0.8567, 0.8825], ["N", 0.7835, 0.6472, 0.7786], ["N", 0.4624, 0.4719, 0.6864], ["N", 0.3803, 0.8832, 0.8007], ["N", 0.9556, 0.6252, 0.6257], ["N", 0.3966, 0.6934, 0.6258], ["Si", 0.0022, 0.2606, 0.7007], ["O", 0.4803, 0.5514, 0.84], ["O", 0.3859, 0.224, 0.7009], ["Si", 0.7987, 0.8771, 0.8991], ["N", 0.1562, 0.9995, 0.8428], ["B", 0.5587, 0.2857, 0.7439], ["Si", 0.7051, 0.0695, 0.9376], ["N", 0.6846, 0.3231, 0.7381], ["B", 0.6451, 0.3177, 0.6495], ["Si", 0.1782, 0.0655, 0.6363], ["B", 0.4456, 0.4393, 0.9428], ["O", 0.0212, 0.693, 0.7873], ["O", 0.6039, 0.9682, 0.6714], ["O", 0.3141, 0.1959, 0.6237], ["B", 0.3353, 0.158, 0.7255], ["N", 0.3576, 0.3122, 0.9269], ["B", 0.0209, 0.6301, 0.7626], ["N", 0.5752, 0.5782, 0.7558], ["N", 0.1544, 0.8097, 0.9644], ["O", 0.3628, 0.7271, 0.6749], ["O", 0.7758, 0.0721, 0.6272], ["Si", 0.2242, 0.9548, 0.6906], ["B", 0.7195, 0.2035, 0.8576], ["Si", 0.8291, 0.6045, 0.9054], ["O", 0.5339, 0.4603, 0.9634], ["O", 0.1538, 0.9347, 0.9244], ["N", 0.4199, 0.7061, 0.7813], ["O", 0.1038, 0.1583, 0.9214], ["O", 0.1348, 0.9227, 0.6205], ["N", 0.6714, 0.065, 0.8575], ["Si", 0.6362, 0.0684, 0.6449], ["N", 0.5064, 0.8043, 0.8404], ["B", 0.1873, 0.9419, 0.9521], ["B", 0.4552, 0.854, 0.778], ["N", 0.8339, 0.2079, 0.7612], ["Si", 0.9048, 0.0755, 0.6478], ["Si", 0.7403, 0.7173, 0.7495], ["N", 0.3987, 0.5461, 0.9397], ["B", 0.8102, 0.5506, 0.6348], ["O", 0.0343, 0.0861, 0.6275], ["N", 0.01, 0.0697, 0.8192], ["O", 0.7842, 0.0453, 0.8041], ["Si", 0.3263, 0.4741, 0.7035], ["Si", 0.0685, 0.6745, 0.6555], ["B", 0.9207, 0.1504, 0.7525], ["O", 0.6833, 0.1821, 0.9184], ["O", 0.191, 0.0507, 0.6692], ["N", 0.7913, 0.7386, 0.9194], ["N", 0.722, 0.8593, 0.7409], ["N", 0.8989, 0.8004, 0.728], ["O", 0.5161, 0.8473, 0.7188], ["O", 0.8689, 0.695, 0.9635], ["O", 0.7027, 0.3187, 0.9651], ["O", 0.2466, 0.2962, 0.8358], ["O", 0.2258, 0.5655, 0.9683], ["B", 0.7952, 0.753, 0.949], ["Si", 0.6964, 0.0944, 0.7834], ["O", 0.5814, 0.407, 0.7898], ["N", 0.706, 0.7697, 0.8704], ["Si", 0.7596, 0.7778, 0.6474], ["N", 0.9769, 0.9849, 0.8839], ["N", 0.7583, 0.3342, 0.8572], ["O", 0.8305, 0.5439, 0.818], ["O", 0.1376, 0.4073, 0.6259], ["O", 0.7436, 0.8194, 0.9642], ["N", 0.0072, 0.6873, 0.9145], ["B", 0.1349, 0.5465, 0.8396], ["N", 0.1727, 0.3786, 0.6867], ["Si", 0.1941, 0.1383, 0.8222], ["Si", 0.4145, 0.3035, 0.7833], ["O", 0.2205, 0.7465, 0.6396], ["O", 0.7378, 0.9671, 0.9157], ["B", 0.1195, 0.8237, 0.906], ["O", 0.4063, 0.0427, 0.847], ["O", 0.5957, 0.7299, 0.6547], ["N", 0.9325, 0.3608, 0.7122], ["O", 0.6748, 0.2167, 0.6574], ["O", 0.0848, 0.7088, 0.7392], ["O", 0.9423, 0.4875, 0.7615], ["O", 0.2379, 0.0676, 0.9656], ["N", 0.7569, 0.4379, 0.9212], ["N", 0.4927, 0.5265, 0.6264], ["N", 0.7542, 0.6222, 0.6527], ["B", 0.2678, 0.4904, 0.9541], ["B", 0.6094, 0.8906, 0.7408], ["Si", 0.5702, 0.5096, 0.6562], ["Si", 0.5327, 0.6882, 0.8611], ["Si", 0.9867, 0.7172, 0.7145], ["O", 0.8391, 0.1458, 0.9588], ["N", 0.2659, 0.1314, 0.8896], ["O", 0.8506, 0.927, 0.664], ["N", 0.4182, 0.2389, 0.7497], ["B", 0.9517, 0.4752, 0.6949], ["N", 0.5585, 0.3533, 0.6644], ["B", 0.4904, 0.6488, 0.6347], ["N", 0.7202, 0.4059, 0.6258], ["N", 0.8082, 0.6019, 0.8701], ["Si", 0.8447, 0.3481, 0.743]]}, "definitions": "The barrier for holes is the channel's valence edge less the insulator's, and that for electrons is the insulator's conduction edge less the channel's. By our own rule, the glass's valence edge passes over one filled level for every 20 anions, which in oxides usually puts it 0.2 to 0.7 eV under the highest, and with nitrogen can put it further. Its conduction edge passes over up to as many empty levels that are spread over fewer than ten atoms.", "run_times": ["r²SCAN and HSE06 on the channel's crystal (4 atoms): 11 s on 16 vCPUs (Intel Xeon).", "melt, quench and vibrations of the glass with PET-MAD, 6 runs (134 atoms): 2,692 to 3,942 s each on 4 vCPUs (AMD EPYC).", "r²SCAN relaxation of the glass in the DFT code, 6 runs (134 atoms): 124 to 502 s each on 16 vCPUs (AMD EPYC, Intel Xeon).", "levels of the glass in the DFT code, once with HSE06 and twice with dielectric-dependent PBE0, 6 runs (134 atoms): 276 to 557 s each on 16 vCPUs (AMD EPYC, Intel Xeon).", "melt and quench of the insulator on the channel with PET-MAD, 10 runs (319 atoms): 770 to 2,719 s each on 16 vCPUs (AMD EPYC, Intel Xeon).", "r²SCAN relaxation of the stack in the DFT code, 10 runs (409 atoms): 427 to 879 s each on 16 vCPUs (Intel Xeon)."]}